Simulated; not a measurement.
{"formula": "Sc2SnS", "space_group": "R-3m", "property": "relaxed structure and formation energy", "method": {"name": "r²SCAN", "program": "dft", "known_error": "On compounds other than oxides and halides in our tests, it missed measured formation enthalpies by 0.06 eV per atom and volumes by 1.6% on average. Its competing phases and elements may have used any of our builds. Put on one zero, their energies agreed within 0.13 meV per atom in nine of ten, but about one magnetic run in fifty ended in another state."}, "notes": ["A learned potential took the relaxation's first steps, and DFT finished it. No distortion of lower symmetry was looked for, except any that an order of spins or orbitals brings, so the crystal may be unstable against one.", "The values with spin–orbit coupling rest on a further run, with no atom moved. All the others leave it out.", "The hull is built from a list of measured and predicted phases of these elements, in the same method. Most of those were relaxed by a learned potential and then loosely by DFT, which in a few left the potential's cell as it was.", "In our tests the cohesive energies of 22 transition metals missed by 0.4 eV per atom on average, and a compound carries its elements' errors in proportion.", "The states at the Fermi level are averaged over about 0.1 eV.", "The formation energy is relative to hcp Sc (ferromagnetic in r²SCAN, unlike the real metal; the moments lower that metal by about 40 meV per Sc atom), grey Sn and orthorhombic S₈."], "structure": {"cell": {"a": 3.617, "c": 22.004}, "sites": [["Sc", "6c", 0, 0, 0.2336], ["Sn", "3a", 0, 0, 0], ["S", "3b", 0, 0, 0.5]], "relaxed_in": "r²SCAN", "before_relaxation": {"source": "a calculated one from the Alexandria database", "space_group": "R-3m", "cell": {"a": 3.609, "c": 22.238}, "sites": [["Sc", "6c", 0, 0, 0.2329], ["Sn", "3a", 0, 0, 0], ["S", "3b", 0, 0, 0.5]]}}, "values": {"formation_energy_eV_per_atom": -1.351, "energy_above_hull_meV_per_atom": 81, "cohesive_energy_eV_per_atom": 4.92, "band_gap_eV": 0.0, "states_at_fermi_level_per_eV_per_atom": 0.6, "unenhanced_sommerfeld_coefficient_mJ_per_K2_per_mol_of_atoms": 1.42, "density_g_per_cm3": 4.81, "volume_Å3_per_atom": 20.78, "magnetic_order": "none", "formation_energy_with_spin_orbit_eV_per_atom": -1.352, "band_gap_with_spin_orbit_eV": 0.0, "states_at_fermi_level_with_spin_orbit_per_eV_per_atom": 0.6, "dimensions_of_bonding": 3, "is_polar": false, "nearest_neighbours_Å": {"Sc–S": 2.56, "Sc–Sn": 3.03}, "neighbours": {"Sc": "3 S at 2.56 Å, 3 Sn at 3.03 Å and 9 Sc (3 at 3.61 and 6 at 3.62 Å)", "Sn": "6 Sc at 3.03 Å and 6 Sn at 3.62 Å [distorted cuboctahedron]", "S": "6 Sc at 2.56 Å [SSc₆ octahedron]"}, "lowest_mixture_of_other_formulas": [{"formula": "Sc5Sn3S", "space_group": "P6_3/mcm", "share_of_atoms": 0.63, "formation_energy_eV_per_atom": -1.115, "structure_is_by_analogy": true}, {"formula": "Sc5S6", "space_group": "C2/m", "share_of_atoms": 0.33, "formation_energy_eV_per_atom": -2.213, "structure_is_from": "Alexandria"}, {"formula": "Sn", "share_of_atoms": 0.04}], "energy_above_that_mixture_meV_per_atom": 81}, "notes_on_the_results": {"notes": ["Through its 3 S, Sc shares edges with 3 Sc, and corners with 9 Sc (Sc–S–Sc 90 to 180°). That count leaves out Sn.", "Another structure of this formula, one from Alexandria in space group R3m, lies 2 meV per atom below the crystal, which counts as a tie, and has nearly the same volume.", "No lower state came from starting with parallel or opposed spins. The first, coarse run had moments, which died in the relaxation."]}, "run_times": {"relaxation_and_ground_state": ["The learned potential PET-MAD, first guess at the structure, which DFT may not use (4 atoms): 12 s on 4 vCPUs (AMD EPYC).", "r²SCAN single point, 10 runs: from 4 s (4 atoms, 400 k-points, light settings) to 16 s (8 atoms, 200 k-points, spin-polarised, light settings) on 4 vCPUs (Intel Xeon), summing to 86 s.", "r²SCAN relaxation, 2 runs (4 atoms, 500 k-points, spin-polarised, 6 steps): 18 to 19 s each on 4 vCPUs (Intel Xeon).", "r²SCAN relaxation (4 atoms, 2,700 k-points, 5 steps): 9 s on 16 vCPUs (AMD EPYC).", "r²SCAN single point with band energies (4 atoms, 578 k-points, bands at 267 k-points): 13 s on 4 vCPUs (Intel Xeon).", "r²SCAN single point with density of states (4 atoms, 2,048 k-points): 16 s on 4 vCPUs (Intel Xeon).", "r²SCAN+SOC single point with density of states (4 atoms, 2,048 k-points): 11 s on 16 vCPUs (AMD EPYC).", "Together these used 16 vCPU-minutes."]}}